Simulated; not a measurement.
{"compound": "Ag3(C5BrF6N2)3", "formula": "C15Ag3Br3F18N6", "g_per_mol": 1169.5, "ligands_with_charges_guessed_from_their_bond_lengths": {"C5BrF6N2": "FC(F)(F)c1n[n-]c(C(F)(F)F)c1Br, bound by 2 N to 2 metal atoms"}, "crystal": "The start is a measured structure (at 100 K, Champika V. Hettiarachchi et al., 2013, doi:10.1021/ic402080y; COD 4336869). As it's used here, it's in Pbca and is made of molecules, with 8 C15Ag3Br3F18N6 in a primitive cell.", "method": "Plane-wave PAW DFT in VASP 6.6.1, at 520 eV, without spin–orbit coupling. rev-vdW-DF2 relaxed the crystal, with its cell and in its starting symmetry unless a mode at Γ proved clearly unstable, and the free molecule. r²SCAN-D4, r²SCAN+rVV10 and, in all but the dearest crystals, PBE0-D4 are single points on those structures. The compound is taken to stay this crystal and to evaporate whole: melting, other crystal forms, the loss of a ligand and decomposition weren't calculated, so a value doesn't show that it can be sublimed. Each molecule is in a cube that keeps it over 9 Å from its images, with a dipole correction. The crystal's k-mesh is 2×1×1 for its energies, in a primitive cell of 14.1×15.3×23.9 Å, and repeats over at least 10.5 Å for its relaxation. This crystal has no PBE0-D4, as it would probably have taken over 10 hours on the one machine of 32 CPUs that a run has. No other size of molecule was tried in the vapour. Its vibrations weren't calculated, so it has no vapour pressure, and the crystal's stability is untested.", "known_errors": ["In a check against measurements, rev-vdW-DF2 met our marks for enthalpies and temperatures, but missed our mark for changes between like compounds. They're mostly halides, carbonyls, cyclopentadienyls and β-diketonates, with no amide or alkoxide. Some vibrations, single points and gases' shapes were redone after its first scores.", "On 69 measured crystals the enthalpy's mean error was 13% in rev-vdW-DF2, 13% in r²SCAN-D4, 19% in r²SCAN+rVV10 and 11% in PBE0-D4, with biases of +8%, +3%, +17% and +3%. Part of that is the measurements', as two of one compound differ by 13% on average, in the 39 that have several. In rev-vdW-DF2 the change between 92 like pairs was off by 14 kJ/mol (81% of its mean size), with the right sign in 40 of the 53 changes of 10 kJ/mol or more.", "On 29, the kelvins at which a measured pressure is reached were off by 8%, 12%, 8% and 12%, in that order of methods, and the pressures by a mean 1.0, 1.6, 1.0 and 1.7 powers of ten. For the 16 metal-organics, hypothetical packings included, log10 of the calculated pressure over the measured one averaged +1.2, +1.9, +0.1 and +2.4, and 9 M(acac)3's entropies of sublimation were 12 to 20% too high, which r²SCAN+rVV10's high enthalpies offset.", "Hypothetical packings were off by 24% in 25 enthalpies and 15% in 6 temperatures, in rev-vdW-DF2. The worst temperature, ZrBr4's, was off by -44%.", "A second DFT program, our DFT code, repeated 44 early crystals' static energies on the same structures. It differed by a mean 1.5% in r²SCAN+rVV10, but was always lower in rev-vdW-DF2: by 4 to 7% for compounds with carbon, and by up to 18% for halides.", "In small crystals, 680 eV (six tested) or finer grids (five) moved the static energies by 0.6% at most. Another 3 Å on the least vacuum and the mesh's least repeat (eleven) moved them by up to 0.3%, or 2% in SbI3. A larger cell for the vibrations moved six crystals' entropies by up to 1.6%, and their lowest optical modes by up to 7%, but in 39 whose first cell had forces of over 0.04 eV/Å it moved the entropy by up to 6%, and in 17 of those a low mode by 10 to 58%. ", "For a random 30 early molecules of over 35 atoms, a longer search of the gas's shapes, from another seed, gained at most 0.6 kJ/mol (0.3% of the static energy). "], "spin": {"net_unpaired_electrons": "0", "about": "No other spin of the crystal's own molecule was calculated. The monomer's spin was chosen separately."}, "sublimation": [{"change": "Ag3(C5BrF6N2)3, crystal → Ag3(C5BrF6N2)3, gas", "static_energy_kJ_per_mol": {"rev-vdW-DF2": 200.2, "r²SCAN-D4": 211.4, "r²SCAN+rVV10": 249.4, "range": "49.2 kJ/mol, 22% of their mean size"}, "enthalpy_at_298_K_kJ_per_mol_guessed_as_2RT_less": {"rev-vdW-DF2": 195.3, "r²SCAN-D4": 206.4, "r²SCAN+rVV10": 244.5, "range": "49.2 kJ/mol, 23% of their mean size"}}, {"change": "1/3 Ag3(C5BrF6N2)3, crystal → AgBrC5F6N2 (the monomer), gas", "static_energy_kJ_per_mol": {"rev-vdW-DF2": 255.0, "r²SCAN-D4": 268.8, "r²SCAN+rVV10": 285.1, "range": "30.1 kJ/mol, 11% of their mean size"}, "enthalpy_at_298_K_kJ_per_mol_guessed_as_2RT_less": {"rev-vdW-DF2": 250.0, "r²SCAN-D4": 263.9, "r²SCAN+rVV10": 280.1, "range": "30.1 kJ/mol, 11% of their mean size"}}], "parts_of_the_first_static_energy_kJ_per_mol": {"parting_the_rigid_molecules_in_rev-vdW-DF2": 211.5, "their_relaxing_in_the_gas_in_rev-vdW-DF2": -11.2, "the_D4_term_of_r²SCAN-D4": 126.0}, "in_rev-vdW-DF2": {"mean_bonds_Å": {"measured": {"Ag–N": 2.108}, "relaxed_crystal": {"Ag–N": 2.095}, "gas": {"Ag–N": 2.079}}, "crystal": {"density_g_per_cm3": 3.002, "short_contacts_between_molecules_Å": {"F···C": 2.98, "Br···F": 3.09, "F···N": 2.92, "Ag···F": 3.04}, "space_group": "Pbca", "hall_symbol": "-P 2ac 2ab", "cell_Å_and_degrees": [14.12, 23.898, 15.339, 90.0, 90.0, 90.0], "fractional_sites": "Ag 0.6865 0.9409 0.3618; Ag 0.4764 0.8710 0.3812; Ag 0.6880 0.7989 0.3707; Br 0.3864 0.1186 0.4217; Br 0.0991 0.8705 0.3335; Br 0.3832 0.6222 0.4033; F 0.7018 0.0633 0.3440; F 0.6369 0.1123 0.4499; F 0.5915 0.1253 0.3148; F 0.8618 0.0064 0.2992; F 0.0135 0.9906 0.3203; F 0.9179 0.9997 0.4322; F 0.2908 0.9285 0.3675; F 0.2498 0.0165 0.3495; F 0.2693 0.9833 0.4810; F 0.8671 0.7331 0.4044; F 0.0143 0.7598 0.4251; F 0.9648 0.7410 0.2935; F 0.2496 0.7293 0.4446; F 0.2909 0.8158 0.4142; F 0.2666 0.7553 0.3086; F 0.6262 0.6249 0.4471; F 0.7038 0.6797 0.3569; F 0.5972 0.6211 0.3067; N 0.5600 0.9863 0.3724; N 0.8157 0.8979 0.3583; N 0.4764 0.9589 0.3791; N 0.8175 0.8415 0.3652; N 0.4763 0.7834 0.3847; N 0.5596 0.7557 0.3788; C 0.4472 0.0505 0.3979; C 0.9675 0.8711 0.3488; C 0.4449 0.6913 0.3927; C 0.5437 0.0417 0.3827; C 0.9057 0.9167 0.3491; C 0.4072 0.9971 0.3938; C 0.9088 0.8245 0.3606; C 0.4060 0.7451 0.3930; C 0.5420 0.7002 0.3829; C 0.6187 0.0852 0.3727; C 0.9253 0.9781 0.3500; C 0.3050 0.9815 0.3981; C 0.9381 0.7648 0.3706; C 0.3044 0.7614 0.3908; C 0.6173 0.6567 0.3737"}, "gas": {"Ag3(C5BrF6N2)3": {"search": "The learned potential OrbMol-v2 relaxed 16 shaken starts, with any groups turned, and no other isomer tried. DFT relaxed the shape that it has in the crystal's start, and the potential's lowest. The second ended lower, by 1.1 kJ/mol.", "ligand_atoms_at_bonding_distance": "Ag has 2 N (×3)", "dipole_D": 0.03, "structure_Å": "Ag 1.606 0.740 0.889; Ag -0.423 0.543 -1.862; Ag -1.161 -1.274 0.985; Br 3.219 5.298 -2.762; Br 2.224 -2.790 5.773; Br -5.489 -2.529 -3.037; F 4.818 3.566 -0.092; F 3.367 2.978 1.450; F 3.317 5.005 0.603; F 3.932 0.385 2.588; F 4.529 -1.389 3.738; F 3.625 0.325 4.763; F -0.146 2.192 -4.233; F 1.757 3.008 -4.964; F 0.229 4.356 -4.155; F -0.312 -4.394 4.109; F -1.801 -3.089 3.156; F -1.235 -2.767 5.253; F -1.467 -0.308 -4.470; F -2.919 -1.855 -5.038; F -3.602 0.188 -4.624; F -4.398 -3.874 0.198; F -5.723 -2.128 0.256; F -3.910 -2.169 1.495; N 1.780 2.147 -0.632; N 1.406 -0.679 2.395; N 1.059 1.998 -1.773; N 0.257 -1.392 2.501; N -2.010 -0.801 -1.834; N -2.460 -1.259 -0.639; C 2.374 3.800 -2.030; C 1.579 -1.978 4.218; C -3.972 -1.830 -2.198; C 2.577 3.232 -0.770; C 2.218 -1.022 3.423; C 1.405 2.989 -2.627; C 0.345 -2.183 3.595; C -2.909 -1.140 -2.787; C -3.646 -1.880 -0.839; C 3.516 3.693 0.296; C 3.572 -0.426 3.626; C 0.811 3.135 -3.990; C -0.748 -3.106 4.025; C -2.725 -0.780 -4.226; C -4.417 -2.511 0.274"}, "AgBrC5F6N2 (the monomer)": {"search": "The learned potential OrbMol-v2 relaxed 16 shaken starts, with its groups turned and its ligands swung about the metal. DFT relaxed the shape that it has in the crystal's start, and the potential's lowest. They ended within 0.3 kJ/mol. The potential then pulled loose donor atoms onto the metal, and searched again if that helped. DFT relaxed the result, which gained under 0.3 kJ/mol, if anything.", "net_unpaired_electrons": 0, "ligand_atoms_at_bonding_distance": "Ag has 1 N", "dipole_D": 7.76, "structure_Å": "Ag 2.045 -1.536 -1.787; Br -1.615 1.090 2.236; F -2.032 2.164 -2.470; F -1.881 3.215 -0.546; F -3.324 1.580 -0.791; F 1.986 -1.904 1.005; F 0.165 -1.950 2.235; F 1.604 -0.319 2.480; N -0.200 0.407 -1.541; N 0.594 -0.401 -0.823; C -0.764 0.577 0.646; C -1.028 1.007 -0.666; C 0.286 -0.328 0.505; C -2.056 1.984 -1.126; C 0.994 -1.110 1.551"}}}, "run_times": ["r²SCAN single point on a molecule, to choose its spin, in VASP, 3 runs (15 to 45 atoms): 47 to 311 s each on 16 vCPUs (AMD EPYC).", "rev-vdW-DF2 relaxation of a crystal and its cell in VASP, 2 runs (360 atoms): 8,671 to 12,240 s each on 32 vCPUs (AMD EPYC, Intel Xeon).", "single points on a crystal, up to r²SCAN+rVV10, in VASP (360 atoms): 5,188 s on 32 vCPUs (AMD EPYC).", "rev-vdW-DF2 single point on a molecule in its crystal's shape, in VASP (45 atoms): 355 s on 16 vCPUs (Intel Xeon).", "a search of a molecule's shapes, with the learned potential OrbMol-v2, 3 runs (15 to 45 atoms): 19 to 46 s each on 8 vCPUs (AMD EPYC, Intel Xeon).", "rev-vdW-DF2 relaxation of a molecule in VASP, 5 runs (15 to 45 atoms): 442 to 6,429 s each on 16 vCPUs (AMD EPYC, Intel Xeon).", "single points on a molecule, up to r²SCAN+rVV10, in VASP, 2 runs (15 to 45 atoms): 163 to 916 s each on 16 vCPUs (AMD EPYC).", "single points on a molecule, up to PBE0, in VASP, 2 runs (15 to 45 atoms): 206 to 838 s each on 16 vCPUs (AMD EPYC)."]}